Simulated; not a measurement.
{"material": "Rh on Cd₂SeTe(001)", "family": "semiconductors under one contact", "design": {"semiconductor": "Cd2SeTe", "face": "(001)", "contact": "Rh"}, "name": "Rh on Cd₂SeTe(001)", "semiconductor": "Cd2SeTe", "semiconductor_face": "(001)", "contact": "Rh", "contact_structure": "fcc", "contact_space_group": "Fm-3m", "spin": "none, so any magnetic order is left out", "terminating_element": null, "segregated_element": null, "method": "Periodic cells of alternating semiconductor and contact, each with two interfaces and its own orientation of the contact, which takes the strain. The learned potential PET-MAD chose each cell's endings and arrangement. Our DFT code then relaxed all but the semiconductor's middle in r²SCAN (PAW, 480 eV). A barrier joins r²SCAN's Fermi level to the bulk's HSE06 band edges through the electrostatic potential in that middle, with spin–orbit coupling in the valence edge. It and the interface energy are means of the cell's two interfaces. The interface energy is against the bulk semiconductor and the strained contact, whose strain energy is the learned potential's, at the chemical potentials given, which are in the middle of any range that is left free, and against the pure element for any added atoms. That with no reservoir has each cell at the potentials that favour it least, of those that the two crystals allow with the difference between the two mixed elements held as given. A relaxation has settled once its forces are under 0.12 eV/Å and the next step promises under 0.03 eV, or once they are under 0.35 eV/Å and two steps have gained under 0.03 eV.", "check_against_measurements": {"summary": "The calculated electron barriers were compared with 84 published values, for cleanly laid metals and a few silicides on 16 semiconductors, and their difference between two semiconductors under one contact was 0.42 eV off (root mean square), or 0.38 eV without two partly finished cases. Diamond, SiC, GaN and ZnO were then set aside, as their barriers had been 0.6 to 1.2 eV off in separate checks of changing the contact, and on the other eleven it was 0.30 eV off, against 0.58 eV for predicting none, with barriers that were 0.16 eV too low on average, and nearly 0.4 eV on ZnS, ZnTe and CdTe. The difference between two contacts on one III–V crystal was worse than predicting none, and so was that between two nitrides or other such compounds on Si or Ge. On Ge, counting a later comparison, six of the seven contacts that were calculated under 0.35 eV measure 0.49 to 0.60. The ordered alloys, InAs, GaSb, AlSb, AlP, BP, BAs, BeTe, CdSe, the polar faces of CdS, compound contacts on any of these but Si and Ge, hole barriers, interface energies and the effect of changing the face are unchecked.", "properties": {"electron barrier": {"bar": "missed, with an error in a change of 0.42 eV, against a bar of 0.40 and 1.50 for predicting no change, once two partly finished cases are counted", "least_change_taken_as_resolved": "0.45 eV"}}, "failed": {"a barrier's change between two contacts on one III–V crystal": "an error in a change of 0.22 eV, against a bar of 0.40 and 0.17 for predicting no change", "a barrier's change between two nitrides or other such compounds on Si or Ge": "an error in a change of 0.36 eV, against a bar of 0.40 and 0.26 for predicting no change"}}, "notes": ["every interface is clean and at 0 K; the search lets the outer 3 to 4 Å of each crystal mix, which for a reactive metal can take up most or all of the contact, as that may be only 11 Å thick", "the search is short and can miss the lowest arrangement, and the barriers have no image lowering or band bending", "the k-mesh is shifted to leave out the zone's centre, so states at a band's very edge aren't sampled; a negative barrier means that the Fermi level lies in the band, and its size is rough", "VASP supplied the band edges' small steps from the k-mesh to the true extrema, and the spin–orbit shift", "the two mixed elements' chemical potentials differ as the energies of formation of CdSe and CdTe do, or as nearly as the contact allows", "Cd₂SeTe is an ordered crystal, which stands for the alloy with equal parts", "a parent compound's calculated gap is 0.2 to 0.4 eV too narrow, so this crystal's is probably narrower than the real alloy's"], "caution": "Some of these results are doubtful; see the notes after them.", "electron_barrier_eV": 0.22, "hole_barrier_eV": 0.87, "hse06_band_gap_eV": 1.1, "interface_energy_J_per_m2": 0.8, "interface_energy_with_no_reservoir_J_per_m2": 1.03, "values_are": "means over the cells", "cells_without_a_result": 0, "barrier_standard_error_eV": 0.07, "barrier_standard_error_is": "from the 0.14 eV by which such a contact's cells usually scatter", "chemical_potentials_against_the_elements_eV": {"Cd": -0.55, "Se": -0.95, "Te": -0.55, "Rh": 0.0}, "cells": [{"contact_face": "(100)", "contact_strains_percent": [3.9, 3.9], "area_angstrom2": 101.3, "formula": "Cd40Rh88Se20Te25", "electron_barrier_eV": 0.25, "hole_barrier_eV": 0.85, "interface_energy_J_per_m2": 0.75, "rough_electron_barriers_at_the_semiconductors_upper_and_lower_faces_from_the_field_in_its_middle_eV": [0.16, 0.34], "depth_of_the_deepest_atom_whose_bonding_differs_from_the_bulks_angstrom": 4.9, "k_mesh": [4, 4, 1], "largest_force_eV_per_angstrom": 0.078, "relaxation_settled": true, "thickest_mixed_layer_angstrom": 0.0, "contact_atoms": 88, "contact_atoms_over_3.6_angstrom_from_the_semiconductors": 48, "structure_from_the_learned_potential": {"lattice_angstrom": [[-9.0, 4.501, 0.0], [-4.5, -9.002, 0.0], [-2.432, 6.003, 38.625]], "species": ["Rh", "Rh", "Rh", "Rh", "Rh", "Rh", "Rh", "Rh", "Rh", "Rh", "Rh", "Rh", "Rh", "Rh", "Rh", "Rh", "Rh", "Rh", "Rh", "Rh", "Rh", "Rh", "Te", "Rh", "Te", "Te", "Te", "Te", "Cd", "Cd", "Cd", "Cd", "Cd", "Se", "Se", "Se", "Se", "Se", "Cd", "Cd", "Cd", "Cd", "Cd", "Te", "Te", "Te", "Te", "Te", "Cd", "Cd", "Cd", "Cd", "Cd", "Se", "Se", "Se", "Se", "Se", "Cd", "Cd", "Cd", "Cd", "Cd", "Te", "Te", "Te", "Te", "Te", "Cd", "Cd", "Cd", "Cd", "Cd", "Se", "Se", "Se", "Se", "Se", "Cd", "Cd", "Cd", "Cd", "Cd", "Te", "Te", "Te", "Te", "Te", "Cd", "Cd", "Cd", "Cd", "Cd", "Cd", "Se", "Se", "Se", "Se", "Se", "Cd", "Cd", "Cd", "Cd", "Te", "Te", "Te", "Te", "Te", "Rh", "Rh", "Rh", "Rh", "Rh", "Rh", "Rh", "Rh", "Rh", "Rh", "Rh", "Rh", "Rh", "Rh", "Rh", "Rh", "Rh", "Rh", "Rh", "Rh", "Rh", "Rh", "Rh", "Rh", "Rh", "Rh", "Rh", "Rh", "Rh", "Rh", "Rh", "Rh", "Rh", "Rh", "Rh", "Rh", "Rh", "Rh", "Rh", "Rh", "Rh", "Rh", "Rh", "Rh", "Rh", "Rh", "Rh", "Rh", "Rh", "Rh", "Rh", "Rh", "Rh", "Rh", "Rh", "Rh", "Rh", "Rh", "Rh", "Rh", "Rh", "Rh", "Rh", "Rh", "Rh"], "cartesian_positions_angstrom": [[-4.401, -8.448, -13.735], [-2.654, 0.162, -13.735], [-8.201, -0.556, -13.726], [-5.82, 2.596, -13.721], [-5.492, -0.177, -13.716], [-7.52, -6.052, -13.716], [-5.082, -2.972, -13.714], [-8.559, 2.27, -13.717], [-2.308, -2.591, -13.72], [-7.843, -3.286, -13.694], [-4.752, -5.776, -13.662], [-10.93, -0.875, -13.684], [-10.628, -3.62, -13.679], [-9.064, -4.859, -11.907], [-9.72, 0.698, -11.91], [-7.082, 1.049, -11.914], [-1.064, -0.977, -11.889], [-11.9, -5.156, -11.874], [-3.534, -4.178, -11.863], [-4.305, 1.319, -11.874], [-6.288, -4.522, -11.847], [-3.865, -1.355, -11.864], [-6.511, -1.8, -11.701], [-9.207, -2.051, -11.676], [-6.262, -7.26, -11.643], [-11.738, -2.324, -11.553], [-2.254, -2.561, -10.242], [-5.813, 2.589, -10.221], [-8.885, -3.677, -9.43], [-8.906, -0.352, -9.467], [-8.869, 4.288, -9.47], [-4.691, -4.58, -9.423], [-4.349, -0.065, -9.404], [-11.242, -4.424, -7.795], [-11.293, -0.085, -7.778], [-6.824, -4.471, -7.842], [-6.696, -0.056, -7.878], [-2.141, 0.031, -7.821], [-6.75, 2.25, -6.324], [-11.251, -2.25, -6.324], [-6.75, -6.751, -6.324], [-6.75, -2.25, -6.324], [-2.25, -2.25, -6.324], [-4.5, 2.25, -4.631], [-9.0, -2.25, -4.631], [-4.5, -6.751, -4.631], [-4.5, -2.25, -4.631], [-9.0, 2.25, -4.631], [-9.0, -4.501, -2.94], [-9.0, 0.0, -2.94], [-4.5, -4.501, -2.94], [-4.5, 0.0, -2.94], [0.0, 0.0, -2.94], [-11.251, -4.501, -1.47], [-11.251, 0.0, -1.47], [-6.75, -4.501, -1.47], [-6.75, 0.0, -1.47], [-2.25, 0.0, -1.47], [-6.75, 2.25, 0.0], [-11.251, -2.25, 0.0], [-6.75, -6.751, 0.0], [-6.75, -2.25, 0.0], [-2.25, -2.25, 0.0], [-4.5, 2.25, 1.693], [-9.0, -2.25, 1.693], [-4.5, -6.751, 1.693], [-4.5, -2.25, 1.693], [-9.0, 2.25, 1.693], [-9.0, -4.501, 3.384], [-9.0, 0.0, 3.384], [-4.5, -4.501, 3.384], [-4.5, 0.0, 3.384], [0.0, 0.0, 3.384], [-11.251, -4.501, 4.854], [-11.251, 0.0, 4.854], [-6.75, -4.501, 4.854], [-6.75, 0.0, 4.854], [-2.25, 0.0, 4.854], [-6.75, 2.25, 6.324], [-11.251, -2.25, 6.324], [-6.75, -6.751, 6.324], [-6.75, -2.25, 6.324], [-2.25, -2.25, 6.324], [-4.509, 2.286, 8.009], [-8.966, -2.421, 8.018], [-4.504, -6.792, 7.979], [-4.503, -2.235, 8.134], [-9.019, 2.222, 8.044], [-8.719, -0.178, 9.608], [-4.849, -4.647, 9.713], [-13.338, -4.474, 9.757], [-4.582, 0.142, 9.82], [-8.946, -4.628, 9.914], [-2.266, -2.283, 10.414], [-11.234, -0.295, 10.829], [-2.206, 0.137, 11.108], [-11.188, -4.326, 11.245], [-6.83, 0.56, 11.249], [-6.775, -4.26, 11.395], [-6.653, 3.023, 13.278], [-11.031, -0.259, 13.368], [-7.384, -0.009, 13.706], [-6.514, -5.286, 13.775], [-4.389, -2.439, 13.976], [-4.23, 0.945, 13.997], [-1.058, -1.767, 14.008], [-9.27, -2.881, 14.035], [-12.688, -3.05, 14.045], [-2.85, -0.602, 15.568], [-10.821, -4.386, 15.6], [-2.499, -3.354, 15.616], [-11.136, -1.636, 15.642], [-5.613, -0.901, 15.669], [-5.988, 1.866, 15.685], [-8.688, 1.467, 15.787], [-9.071, 4.276, 15.803], [-7.648, -6.748, 15.861], [-8.363, -1.268, 15.853], [-7.993, -4.069, 15.885], [-4.983, -6.422, 15.892], [-5.325, -3.768, 15.882], [-9.972, -0.044, 17.544], [-7.487, 3.05, 17.561], [-9.28, -5.591, 17.575], [-4.417, 0.613, 17.56], [-3.676, -4.906, 17.577], [-7.11, 0.301, 17.581], [-1.318, -1.808, 17.57], [-12.321, -3.176, 17.586], [-4.028, -2.129, 17.571], [-9.651, -2.83, 17.591], [-6.163, -8.032, 17.602], [-6.807, -2.464, 17.611], [-6.504, -5.242, 17.736], [-10.815, -4.4, 19.406], [-9.087, 4.262, 19.387], [-8.391, -1.26, 19.387], [-11.145, -1.592, 19.41], [-4.87, -6.499, 19.416], [-7.739, -6.866, 19.421], [-5.951, 1.868, 19.414], [-8.731, 1.499, 19.406], [-2.507, -3.359, 19.401], [-5.227, -3.642, 19.42], [-8.11, -4.012, 19.429], [-2.847, -0.588, 19.392], [-5.581, -0.932, 19.412], [-12.362, -3.182, 21.263], [-6.131, -8.028, 21.241], [-9.963, -0.049, 21.259], [-3.724, -4.894, 21.267], [-6.476, -5.241, 21.219], [-9.24, -5.602, 21.291], [-7.502, 3.036, 21.263], [-1.269, -1.8, 21.256], [-4.051, -2.127, 21.272], [-6.834, -2.471, 21.243], [-9.617, -2.819, 21.271], [-4.403, 0.628, 21.278], [-7.176, 0.284, 21.241], [-4.948, -6.45, 23.085], [-7.665, -6.801, 23.098], [-2.52, -3.346, 23.104], [-5.282, -3.674, 23.103], [-8.024, -4.041, 23.084], [-10.836, -4.395, 23.115], [-9.056, 4.261, 23.069], [-2.844, -0.606, 23.102], [-5.616, -0.894, 23.118], [-8.405, -1.266, 23.082], [-11.164, -1.607, 23.112], [-5.943, 1.818, 23.121], [-8.727, 1.487, 23.115]]}, "structure_relaxed_in_r2scan": {"lattice_angstrom": [[-9.0, 4.501, 0.0], [-4.5, -9.002, 0.0], [-2.436, 6.004, 38.613]], "species": ["Rh", "Rh", "Rh", "Rh", "Rh", "Rh", "Rh", "Rh", "Rh", "Rh", "Rh", "Rh", "Rh", "Rh", "Rh", "Rh", "Rh", "Rh", "Rh", "Rh", "Rh", "Rh", "Te", "Rh", "Te", "Te", "Te", "Te", "Cd", "Cd", "Cd", "Cd", "Cd", "Se", "Se", "Se", "Se", "Se", "Cd", "Cd", "Cd", "Cd", "Cd", "Te", "Te", "Te", "Te", "Te", "Cd", "Cd", "Cd", "Cd", "Cd", "Se", "Se", "Se", "Se", "Se", "Cd", "Cd", "Cd", "Cd", "Cd", "Te", "Te", "Te", "Te", "Te", "Cd", "Cd", "Cd", "Cd", "Cd", "Se", "Se", "Se", "Se", "Se", "Cd", "Cd", "Cd", "Cd", "Cd", "Te", "Te", "Te", "Te", "Te", "Cd", "Cd", "Cd", "Cd", "Cd", "Cd", "Se", "Se", "Se", "Se", "Se", "Cd", "Cd", "Cd", "Cd", "Te", "Te", "Te", "Te", "Te", "Rh", "Rh", "Rh", "Rh", "Rh", "Rh", "Rh", "Rh", "Rh", "Rh", "Rh", "Rh", "Rh", "Rh", "Rh", "Rh", "Rh", "Rh", "Rh", "Rh", "Rh", "Rh", "Rh", "Rh", "Rh", "Rh", "Rh", "Rh", "Rh", "Rh", "Rh", "Rh", "Rh", "Rh", "Rh", "Rh", "Rh", "Rh", "Rh", "Rh", "Rh", "Rh", "Rh", "Rh", "Rh", "Rh", "Rh", "Rh", "Rh", "Rh", "Rh", "Rh", "Rh", "Rh", "Rh", "Rh", "Rh", "Rh", "Rh", "Rh", "Rh", "Rh", "Rh", "Rh", "Rh"], "cartesian_positions_angstrom": [[-4.391, -8.432, -13.709], [-2.684, 0.16, -13.745], [-8.195, -0.546, -13.718], [-5.81, 2.619, -13.715], [-5.455, -0.188, -13.729], [-7.542, -6.035, -13.722], [-5.062, -2.996, -13.715], [-8.549, 2.279, -13.713], [-2.31, -2.592, -13.703], [-7.86, -3.309, -13.701], [-4.742, -5.75, -13.657], [-10.917, -0.859, -13.696], [-10.59, -3.627, -13.687], [-9.056, -4.86, -11.885], [-9.701, 0.72, -11.908], [-7.046, 1.065, -11.924], [-1.066, -0.97, -11.886], [-11.871, -5.174, -11.869], [-3.521, -4.164, -11.845], [-4.301, 1.32, -11.874], [-6.296, -4.512, -11.834], [-3.866, -1.375, -11.852], [-6.499, -1.792, -11.731], [-9.201, -2.051, -11.692], [-6.257, -7.261, -11.698], [-11.728, -2.328, -11.615], [-2.229, -2.549, -10.244], [-5.796, 2.576, -10.215], [-8.895, -3.637, -9.436], [-8.93, -0.402, -9.473], [-8.859, 4.276, -9.483], [-4.716, -4.546, -9.433], [-4.329, -0.072, -9.416], [-11.268, -4.426, -7.775], [-11.321, -0.081, -7.759], [-6.839, -4.472, -7.83], [-6.699, -0.058, -7.872], [-2.134, 0.037, -7.807], [-6.75, 2.25, -6.324], [-11.251, -2.25, -6.324], [-6.75, -6.751, -6.324], [-6.75, -2.25, -6.324], [-2.25, -2.25, -6.324], [-4.5, 2.25, -4.631], [-9.0, -2.25, -4.631], [-4.5, -6.751, -4.631], [-4.5, -2.25, -4.631], [-9.0, 2.25, -4.631], [-9.0, -4.501, -2.94], [-9.0, 0.0, -2.94], [-4.5, -4.501, -2.94], [-4.5, 0.0, -2.94], [0.0, 0.0, -2.94], [-11.251, -4.501, -1.47], [-11.251, 0.0, -1.47], [-6.75, -4.501, -1.47], [-6.75, 0.0, -1.47], [-2.25, 0.0, -1.47], [-6.75, 2.25, 0.0], [-11.251, -2.25, 0.0], [-6.75, -6.751, 0.0], [-6.75, -2.25, 0.0], [-2.25, -2.25, 0.0], [-4.5, 2.25, 1.693], [-9.0, -2.25, 1.693], [-4.5, -6.751, 1.693], [-4.5, -2.25, 1.693], [-9.0, 2.25, 1.693], [-9.0, -4.501, 3.384], [-9.0, 0.0, 3.384], [-4.5, -4.501, 3.384], [-4.5, 0.0, 3.384], [0.0, 0.0, 3.384], [-11.251, -4.501, 4.854], [-11.251, 0.0, 4.854], [-6.75, -4.501, 4.854], [-6.75, 0.0, 4.854], [-2.25, 0.0, 4.854], [-6.75, 2.25, 6.324], [-11.251, -2.25, 6.324], [-6.75, -6.751, 6.324], [-6.75, -2.25, 6.324], [-2.25, -2.25, 6.324], [-4.506, 2.266, 7.994], [-8.971, -2.442, 8.011], [-4.5, -6.801, 7.972], [-4.507, -2.251, 8.121], [-9.014, 2.2, 8.026], [-8.727, -0.198, 9.602], [-4.838, -4.655, 9.714], [-13.345, -4.501, 9.74], [-4.598, 0.118, 9.808], [-8.946, -4.657, 9.92], [-2.27, -2.273, 10.529], [-11.236, -0.286, 10.828], [-2.213, 0.168, 11.065], [-11.199, -4.366, 11.229], [-6.833, 0.518, 11.222], [-6.767, -4.276, 11.382], [-6.674, 3.077, 13.34], [-11.061, -0.26, 13.388], [-7.344, 0.012, 13.718], [-6.519, -5.276, 13.784], [-4.398, -2.421, 14.009], [-4.223, 0.983, 14.013], [-1.06, -1.78, 14.022], [-9.254, -2.89, 14.056], [-12.707, -3.014, 14.063], [-2.869, -0.613, 15.572], [-10.82, -4.364, 15.642], [-2.498, -3.357, 15.636], [-11.132, -1.63, 15.662], [-5.628, -0.903, 15.714], [-5.99, 1.866, 15.704], [-8.672, 1.476, 15.769], [-9.067, 4.276, 15.801], [-7.65, -6.724, 15.863], [-8.369, -1.252, 15.834], [-7.978, -4.073, 15.89], [-5.006, -6.412, 15.891], [-5.333, -3.784, 15.874], [-9.96, -0.047, 17.554], [-7.479, 3.063, 17.569], [-9.275, -5.579, 17.599], [-4.404, 0.615, 17.556], [-3.683, -4.907, 17.604], [-7.149, 0.301, 17.59], [-1.295, -1.798, 17.565], [-12.346, -3.17, 17.578], [-4.036, -2.12, 17.561], [-9.624, -2.83, 17.581], [-6.17, -8.049, 17.601], [-6.809, -2.446, 17.617], [-6.497, -5.242, 17.722], [-10.818, -4.378, 19.414], [-9.082, 4.263, 19.396], [-8.393, -1.257, 19.409], [-11.144, -1.609, 19.405], [-4.88, -6.492, 19.42], [-7.72, -6.866, 19.424], [-5.954, 1.86, 19.409], [-8.734, 1.505, 19.401], [-2.5, -3.341, 19.391], [-5.244, -3.634, 19.417], [-8.094, -4.004, 19.436], [-2.844, -0.594, 19.405], [-5.58, -0.923, 19.416], [-12.378, -3.175, 21.257], [-6.124, -8.023, 21.243], [-9.948, -0.051, 21.253], [-3.721, -4.891, 21.241], [-6.472, -5.237, 21.214], [-9.238, -5.604, 21.264], [-7.511, 3.038, 21.254], [-1.267, -1.8, 21.253], [-4.063, -2.122, 21.262], [-6.837, -2.466, 21.254], [-9.602, -2.817, 21.262], [-4.399, 0.634, 21.266], [-7.176, 0.296, 21.247], [-4.933, -6.438, 23.084], [-7.67, -6.781, 23.079], [-2.529, -3.353, 23.069], [-5.285, -3.686, 23.083], [-8.034, -4.052, 23.079], [-10.834, -4.413, 23.089], [-9.071, 4.256, 23.075], [-2.843, -0.592, 23.084], [-5.606, -0.894, 23.114], [-8.396, -1.257, 23.094], [-11.161, -1.598, 23.088], [-5.927, 1.831, 23.096], [-8.737, 1.497, 23.091]]}}, {"contact_face": "(311)", "contact_strains_percent": [1.0, -4.3], "area_angstrom2": 81.0, "formula": "Cd32Rh80Se16Te20", "electron_barrier_eV": 0.13, "hole_barrier_eV": 0.97, "interface_energy_J_per_m2": 0.84, "rough_electron_barriers_at_the_semiconductors_upper_and_lower_faces_from_the_field_in_its_middle_eV": [0.32, -0.07], "depth_of_the_deepest_atom_whose_bonding_differs_from_the_bulks_angstrom": 4.8, "k_mesh": [4, 4, 1], "largest_force_eV_per_angstrom": 0.075, "relaxation_settled": true, "thickest_mixed_layer_angstrom": 0.2, "contact_atoms": 80, "contact_atoms_over_3.6_angstrom_from_the_semiconductors": 50, "structure_from_the_learned_potential": {"lattice_angstrom": [[-9.0, 0.0, 0.0], [-4.5, -9.002, 0.0], [-0.268, -0.633, 39.226]], "species": ["Rh", "Rh", "Rh", "Rh", "Rh", "Rh", "Rh", "Rh", "Rh", "Rh", "Rh", "Rh", "Rh", "Rh", "Rh", "Rh", "Rh", "Rh", "Rh", "Rh", "Rh", "Te", "Te", "Te", "Rh", "Te", "Cd", "Cd", "Cd", "Cd", "Se", "Se", "Se", "Se", "Cd", "Cd", "Cd", "Cd", "Te", "Te", "Te", "Te", "Cd", "Cd", "Cd", "Cd", "Se", "Se", "Se", "Se", "Cd", "Cd", "Cd", "Cd", "Te", "Te", "Te", "Te", "Cd", "Cd", "Cd", "Cd", "Se", "Se", "Se", "Se", "Cd", "Cd", "Cd", "Cd", "Te", "Te", "Te", "Te", "Cd", "Cd", "Cd", "Cd", "Se", "Se", "Se", "Se", "Cd", "Cd", "Cd", "Cd", "Te", "Te", "Rh", "Te", "Te", "Rh", "Rh", "Rh", "Rh", "Rh", "Rh", "Rh", "Rh", "Rh", "Rh", "Rh", "Rh", "Rh", "Rh", "Rh", "Rh", "Rh", "Rh", "Rh", "Rh", "Rh", "Rh", "Rh", "Rh", "Rh", "Rh", "Rh", "Rh", "Rh", "Rh", "Rh", "Rh", "Rh", "Rh", "Rh", "Rh", "Rh", "Rh", "Rh", "Rh", "Rh", "Rh", "Rh", "Rh", "Rh", "Rh", "Rh", "Rh", "Rh", "Rh", "Rh", "Rh", "Rh", "Rh", "Rh", "Rh", "Rh"], "cartesian_positions_angstrom": [[-4.925, -2.883, -14.35], [-9.415, -6.753, -14.333], [-4.928, -0.322, -14.331], [-9.432, -1.616, -14.331], [-9.421, -4.183, -14.314], [-4.898, -5.474, -14.319], [-4.913, -8.028, -14.303], [-6.928, -6.759, -13.237], [-6.956, -4.194, -13.221], [-2.461, -0.318, -13.217], [-2.496, -2.927, -13.191], [-6.968, -1.577, -13.168], [-11.499, -8.036, -13.153], [-11.499, -5.459, -13.158], [-4.561, -4.186, -12.07], [-9.078, -0.31, -12.046], [-8.969, -8.057, -12.011], [-9.0, -5.457, -11.998], [-8.943, -2.92, -11.941], [-4.451, -1.607, -11.932], [-4.659, -6.723, -11.552], [-2.002, -1.794, -10.897], [-11.106, -6.597, -10.833], [-6.548, -2.824, -10.828], [-6.654, -0.217, -10.719], [-7.119, -6.733, -10.66], [-9.099, -4.312, -9.442], [-4.515, -4.873, -9.374], [-4.282, -0.14, -9.37], [-4.569, -8.606, -9.382], [-2.284, -4.478, -7.844], [-6.8, -4.516, -7.803], [-6.72, -0.025, -7.92], [-2.183, 0.006, -7.744], [-11.251, -6.751, -6.324], [-6.75, -6.751, -6.324], [-6.75, -2.25, -6.324], [-2.25, -2.25, -6.324], [-9.0, -6.751, -4.631], [-4.5, -6.751, -4.631], [-4.5, -2.25, -4.631], [-9.0, -2.25, -4.631], [-9.0, -4.501, -2.94], [-4.5, -4.501, -2.94], [-4.5, 0.0, -2.94], [0.0, 0.0, -2.94], [-2.25, -4.501, -1.47], [-6.75, -4.501, -1.47], [-6.75, 0.0, -1.47], [-2.25, 0.0, -1.47], [-11.251, -6.751, 0.0], [-6.75, -6.751, 0.0], [-6.75, -2.25, 0.0], [-2.25, -2.25, 0.0], [-9.0, -6.751, 1.693], [-4.5, -6.751, 1.693], [-4.5, -2.25, 1.693], [-9.0, -2.25, 1.693], [-9.0, -4.501, 3.384], [-4.5, -4.501, 3.384], [-4.5, 0.0, 3.384], [0.0, 0.0, 3.384], [-2.25, -4.501, 4.854], [-6.75, -4.501, 4.854], [-6.75, 0.0, 4.854], [-2.25, 0.0, 4.854], [-11.251, -6.751, 6.324], [-6.75, -6.751, 6.324], [-6.75, -2.25, 6.324], [-2.25, -2.25, 6.324], [-9.0, -6.731, 8.004], [-4.5, -6.776, 8.003], [-4.503, -2.253, 8.026], [-8.999, -2.254, 8.037], [-4.505, -4.531, 9.689], [-8.998, -8.978, 9.688], [-8.984, -4.507, 9.735], [-13.482, -9.002, 9.732], [-11.225, -8.924, 11.192], [-6.728, -4.588, 11.196], [-2.266, -4.474, 11.189], [-2.261, -0.037, 11.19], [-6.612, -2.254, 12.646], [-11.259, -6.626, 12.778], [-6.756, -6.89, 12.784], [-2.309, -2.259, 12.869], [-8.94, -4.818, 14.2], [-4.431, -8.699, 14.205], [-8.799, -2.259, 14.302], [-4.619, -4.854, 14.344], [-9.121, -8.653, 14.348], [-4.623, -2.254, 14.511], [-6.822, -6.07, 15.448], [-11.316, -7.413, 15.457], [-6.706, -8.647, 15.577], [-11.21, -4.835, 15.583], [-6.755, -0.986, 15.631], [-2.17, -2.241, 15.652], [-6.751, -3.5, 15.645], [-4.326, -6.113, 16.704], [-8.821, -7.373, 16.708], [-4.25, -0.962, 16.812], [-4.248, -3.524, 16.817], [-8.783, -4.813, 16.819], [-13.282, -8.67, 16.822], [-8.779, -2.24, 16.859], [-6.365, -7.364, 17.887], [-10.866, -6.121, 17.888], [-10.835, -8.672, 17.912], [-6.335, -4.813, 17.914], [-1.823, -0.944, 17.93], [-1.822, -3.538, 17.93], [-6.311, -2.241, 17.971], [-3.901, -4.821, 19.083], [-8.39, -3.526, 19.122], [-3.887, -2.243, 19.114], [-3.901, -7.381, 19.1], [-8.405, -6.104, 19.093], [-8.389, -0.953, 19.124], [-8.401, -8.666, 19.083], [-5.965, -6.104, 20.224], [-10.464, -4.818, 20.237], [-5.959, -3.534, 20.255], [-5.96, -8.665, 20.239], [-10.464, -7.381, 20.231], [-1.454, -2.238, 20.252], [-5.96, -0.95, 20.248], [-8.014, -7.382, 21.41], [-3.516, -6.102, 21.404], [-8.017, -4.816, 21.409], [-3.516, -0.95, 21.395], [-12.509, -8.664, 21.43], [-3.513, -3.529, 21.398], [-8.011, -2.244, 21.437], [-10.069, -8.67, 22.586], [-5.559, -7.384, 22.586], [-10.071, -6.097, 22.59], [-5.572, -2.24, 22.558], [-1.07, -0.951, 22.577], [-5.567, -4.816, 22.58], [-10.072, -3.529, 22.571], [-7.636, -0.951, 23.723], [-7.63, -8.672, 23.706], [-12.119, -7.386, 23.76], [-7.637, -3.524, 23.738], [-3.141, -2.24, 23.709], [-7.629, -6.101, 23.708], [-3.132, -4.814, 23.707]]}, "structure_relaxed_in_r2scan": {"lattice_angstrom": [[-9.0, 0.0, 0.0], [-4.5, -9.002, 0.0], [-0.281, -0.632, 39.232]], "species": ["Rh", "Rh", "Rh", "Rh", "Rh", "Rh", "Rh", "Rh", "Rh", "Rh", "Rh", "Rh", "Rh", "Rh", "Rh", "Rh", "Rh", "Rh", "Rh", "Rh", "Rh", "Te", "Te", "Te", "Rh", "Te", "Cd", "Cd", "Cd", "Cd", "Se", "Se", "Se", "Se", "Cd", "Cd", "Cd", "Cd", "Te", "Te", "Te", "Te", "Cd", "Cd", "Cd", "Cd", "Se", "Se", "Se", "Se", "Cd", "Cd", "Cd", "Cd", "Te", "Te", "Te", "Te", "Cd", "Cd", "Cd", "Cd", "Se", "Se", "Se", "Se", "Cd", "Cd", "Cd", "Cd", "Te", "Te", "Te", "Te", "Cd", "Cd", "Cd", "Cd", "Se", "Se", "Se", "Se", "Cd", "Cd", "Cd", "Cd", "Te", "Te", "Rh", "Te", "Te", "Rh", "Rh", "Rh", "Rh", "Rh", "Rh", "Rh", "Rh", "Rh", "Rh", "Rh", "Rh", "Rh", "Rh", "Rh", "Rh", "Rh", "Rh", "Rh", "Rh", "Rh", "Rh", "Rh", "Rh", "Rh", "Rh", "Rh", "Rh", "Rh", "Rh", "Rh", "Rh", "Rh", "Rh", "Rh", "Rh", "Rh", "Rh", "Rh", "Rh", "Rh", "Rh", "Rh", "Rh", "Rh", "Rh", "Rh", "Rh", "Rh", "Rh", "Rh", "Rh", "Rh", "Rh", "Rh", "Rh", "Rh"], "cartesian_positions_angstrom": [[-4.919, -2.898, -14.325], [-9.414, -6.755, -14.321], [-4.914, -0.324, -14.335], [-9.419, -1.611, -14.325], [-9.422, -4.183, -14.327], [-4.91, -5.475, -14.323], [-4.925, -8.036, -14.328], [-6.926, -6.758, -13.236], [-6.955, -4.202, -13.229], [-2.453, -0.318, -13.234], [-2.488, -2.942, -13.203], [-6.974, -1.567, -13.189], [-11.514, -8.04, -13.16], [-11.496, -5.466, -13.185], [-4.577, -4.189, -12.045], [-9.064, -0.314, -12.024], [-8.953, -8.045, -12.012], [-8.994, -5.46, -11.991], [-8.96, -2.932, -11.958], [-4.457, -1.598, -11.969], [-4.676, -6.723, -11.516], [-2.005, -1.767, -10.936], [-11.112, -6.611, -10.871], [-6.552, -2.817, -10.863], [-6.644, -0.215, -10.712], [-7.128, -6.728, -10.652], [-9.098, -4.304, -9.448], [-4.529, -4.902, -9.355], [-4.285, -0.142, -9.393], [-4.557, -8.58, -9.374], [-2.284, -4.471, -7.821], [-6.808, -4.514, -7.762], [-6.721, -0.027, -7.897], [-2.194, 0.001, -7.729], [-11.251, -6.751, -6.324], [-6.75, -6.751, -6.324], [-6.75, -2.25, -6.324], [-2.25, -2.25, -6.324], [-9.0, -6.751, -4.631], [-4.5, -6.751, -4.631], [-4.5, -2.25, -4.631], [-9.0, -2.25, -4.631], [-9.0, -4.501, -2.94], [-4.5, -4.501, -2.94], [-4.5, 0.0, -2.94], [0.0, 0.0, -2.94], [-2.25, -4.501, -1.47], [-6.75, -4.501, -1.47], [-6.75, 0.0, -1.47], [-2.25, 0.0, -1.47], [-11.251, -6.751, 0.0], [-6.75, -6.751, 0.0], [-6.75, -2.25, 0.0], [-2.25, -2.25, 0.0], [-9.0, -6.751, 1.693], [-4.5, -6.751, 1.693], [-4.5, -2.25, 1.693], [-9.0, -2.25, 1.693], [-9.0, -4.501, 3.384], [-4.5, -4.501, 3.384], [-4.5, 0.0, 3.384], [0.0, 0.0, 3.384], [-2.25, -4.501, 4.854], [-6.75, -4.501, 4.854], [-6.75, 0.0, 4.854], [-2.25, 0.0, 4.854], [-11.251, -6.751, 6.324], [-6.75, -6.751, 6.324], [-6.75, -2.25, 6.324], [-2.25, -2.25, 6.324], [-8.999, -6.733, 7.996], [-4.499, -6.772, 7.996], [-4.5, -2.252, 8.022], [-9.0, -2.252, 8.031], [-4.501, -4.529, 9.695], [-9.001, -8.976, 9.695], [-8.982, -4.507, 9.737], [-13.485, -8.998, 9.738], [-11.226, -8.906, 11.169], [-6.724, -4.598, 11.17], [-2.259, -4.482, 11.176], [-2.261, -0.021, 11.178], [-6.587, -2.25, 12.639], [-11.256, -6.621, 12.797], [-6.755, -6.884, 12.802], [-2.322, -2.253, 12.848], [-8.901, -4.8, 14.211], [-4.406, -8.692, 14.216], [-8.81, -2.247, 14.245], [-4.613, -4.829, 14.375], [-9.114, -8.67, 14.378], [-4.612, -2.25, 14.508], [-6.777, -6.072, 15.467], [-11.277, -7.408, 15.469], [-6.706, -8.65, 15.575], [-11.207, -4.834, 15.566], [-6.785, -0.98, 15.611], [-2.164, -2.243, 15.602], [-6.787, -3.5, 15.621], [-4.288, -6.106, 16.757], [-8.785, -7.374, 16.762], [-4.264, -0.968, 16.824], [-4.266, -3.515, 16.822], [-8.805, -4.817, 16.817], [-13.292, -8.663, 16.816], [-8.784, -2.238, 16.842], [-6.345, -7.373, 17.906], [-10.849, -6.117, 17.898], [-10.836, -8.671, 17.903], [-6.346, -4.815, 17.9], [-1.835, -0.948, 17.904], [-1.834, -3.536, 17.902], [-6.326, -2.244, 17.961], [-3.891, -4.823, 19.095], [-8.382, -3.527, 19.116], [-3.874, -2.243, 19.118], [-3.885, -7.384, 19.113], [-8.39, -6.105, 19.104], [-8.389, -0.958, 19.117], [-8.39, -8.665, 19.103], [-5.958, -6.104, 20.235], [-10.452, -4.822, 20.24], [-5.947, -3.538, 20.261], [-5.95, -8.668, 20.239], [-10.462, -7.387, 20.248], [-1.447, -2.241, 20.243], [-5.946, -0.954, 20.245], [-8.022, -7.382, 21.414], [-3.523, -6.102, 21.41], [-8.015, -4.816, 21.405], [-3.514, -0.954, 21.399], [-12.517, -8.674, 21.421], [-3.521, -3.529, 21.403], [-8.028, -2.246, 21.432], [-10.081, -8.671, 22.584], [-5.577, -7.386, 22.584], [-10.079, -6.098, 22.588], [-5.594, -2.241, 22.566], [-1.088, -0.957, 22.577], [-5.575, -4.815, 22.588], [-10.096, -3.528, 22.572], [-7.645, -0.949, 23.715], [-7.648, -8.67, 23.705], [-12.142, -7.388, 23.756], [-7.661, -3.522, 23.729], [-3.163, -2.245, 23.713], [-7.645, -6.104, 23.713], [-3.141, -4.823, 23.699]]}}, {"contact_face": "(100)", "contact_strains_percent": [3.9, 3.9], "area_angstrom2": 101.3, "formula": "Cd45Rh86Se24Te27", "electron_barrier_eV": 0.33, "hole_barrier_eV": 0.77, "interface_energy_J_per_m2": 0.83, "k_mesh": [4, 4, 1], "largest_force_eV_per_angstrom": 0.077, "relaxation_settled": true, "thickest_mixed_layer_angstrom": 0.4, "contact_atoms": 86, "contact_atoms_over_3.6_angstrom_from_the_semiconductors": 44, "structure_from_the_learned_potential": {"lattice_angstrom": [[-9.0, 4.501, 0.0], [-4.5, -9.002, 0.0], [0.631, -4.527, 41.671]], "species": ["Rh", "Rh", "Rh", "Rh", "Rh", "Rh", "Rh", "Rh", "Rh", "Rh", "Rh", "Rh", "Rh", "Rh", "Rh", "Rh", "Rh", "Rh", "Rh", "Rh", "Rh", "Rh", "Rh", "Rh", "Rh", "Te", "Se", "Se", "Se", "Se", "Cd", "Cd", "Cd", "Cd", "Cd", "Te", "Te", "Te", "Te", "Te", "Cd", "Cd", "Cd", "Cd", "Cd", "Se", "Se", "Se", "Se", "Se", "Cd", "Cd", "Cd", "Cd", "Cd", "Te", "Te", "Te", "Te", "Te", "Cd", "Cd", "Cd", "Cd", "Cd", "Se", "Se", "Se", "Se", "Se", "Cd", "Cd", "Cd", "Cd", "Cd", "Te", "Te", "Te", "Te", "Te", "Cd", "Cd", "Cd", "Cd", "Cd", "Se", "Se", "Se", "Se", "Se", "Cd", "Cd", "Cd", "Cd", "Cd", "Te", "Te", "Te", "Te", "Te", "Cd", "Cd", "Cd", "Cd", "Cd", "Se", "Se", "Se", "Se", "Se", "Cd", "Cd", "Cd", "Cd", "Cd", "Te", "Te", "Te", "Te", "Te", "Rh", "Rh", "Rh", "Rh", "Rh", "Rh", "Rh", "Rh", "Rh", "Te", "Rh", "Rh", "Rh", "Rh", "Rh", "Rh", "Rh", "Rh", "Rh", "Rh", "Rh", "Rh", "Rh", "Rh", "Rh", "Rh", "Rh", "Rh", "Rh", "Rh", "Rh", "Rh", "Rh", "Rh", "Rh", "Rh", "Rh", "Rh", "Rh", "Rh", "Rh", "Rh", "Rh", "Rh", "Rh", "Rh", "Rh", "Rh", "Rh", "Rh", "Rh", "Rh", "Rh", "Rh", "Rh", "Rh", "Rh", "Rh", "Rh", "Rh", "Rh", "Rh"], "cartesian_positions_angstrom": [[-8.793, 3.648, -17.071], [-5.672, -7.473, -17.067], [-4.616, -3.641, -17.068], [-3.236, -6.024, -17.066], [-10.854, -3.967, -17.057], [-7.054, -5.031, -17.052], [-3.583, 0.148, -17.056], [-9.81, -0.144, -17.052], [-6.012, -1.216, -17.034], [-9.489, -6.418, -17.036], [-2.2, -2.248, -17.024], [-7.403, 1.223, -17.033], [-8.414, -2.573, -17.033], [-12.741, -3.385, -15.268], [-5.169, -5.618, -15.259], [-7.549, -6.942, -15.236], [-10.361, -2.057, -15.231], [-6.897, 3.096, -15.225], [-6.51, -3.089, -15.21], [-5.539, 0.688, -15.2], [-7.849, -0.678, -15.165], [-4.104, -1.765, -15.167], [-9.295, 1.767, -15.159], [-1.691, -0.368, -15.128], [-2.711, -4.13, -15.136], [-8.947, -4.486, -15.059], [-9.74, -0.214, -13.758], [-3.675, 0.211, -13.757], [-4.72, -3.864, -13.75], [-8.681, 3.872, -13.744], [-6.742, 1.605, -12.86], [-6.777, -1.708, -12.8], [-11.473, -2.543, -12.799], [-2.225, -2.243, -12.773], [-6.529, -6.438, -12.779], [-8.999, -6.655, -11.093], [-9.039, -2.358, -11.067], [-8.972, 2.062, -10.941], [-4.512, -2.062, -10.936], [-4.498, -6.745, -10.884], [-8.988, 4.375, -9.304], [-4.519, -4.371, -9.297], [-9.01, -4.518, -9.267], [-4.466, 0.197, -9.263], [-9.042, -0.192, -9.258], [-11.261, -4.506, -7.799], [-11.284, -0.004, -7.796], [-6.755, -4.498, -7.803], [-6.754, 0.0, -7.814], [-2.225, 0.005, -7.801], [-6.75, 2.25, -6.324], [-11.251, -2.25, -6.324], [-6.75, -6.751, -6.324], [-6.75, -2.25, -6.324], [-2.25, -2.25, -6.324], [-4.5, 2.25, -4.631], [-9.0, -2.25, -4.631], [-4.5, -6.751, -4.631], [-4.5, -2.25, -4.631], [-9.0, 2.25, -4.631], [-9.0, -4.501, -2.94], [-9.0, 0.0, -2.94], [-4.5, -4.501, -2.94], [-4.5, 0.0, -2.94], [0.0, 0.0, -2.94], [-11.251, -4.501, -1.47], [-11.251, 0.0, -1.47], [-6.75, -4.501, -1.47], [-6.75, 0.0, -1.47], [-2.25, 0.0, -1.47], [-6.75, 2.25, 0.0], [-11.251, -2.25, 0.0], [-6.75, -6.751, 0.0], [-6.75, -2.25, 0.0], [-2.25, -2.25, 0.0], [-4.5, 2.25, 1.693], [-9.0, -2.25, 1.693], [-4.5, -6.751, 1.693], [-4.5, -2.25, 1.693], [-9.0, 2.25, 1.693], [-9.0, -4.501, 3.384], [-9.0, 0.0, 3.384], [-4.5, -4.501, 3.384], [-4.5, 0.0, 3.384], [0.0, 0.0, 3.384], [-11.251, -4.501, 4.854], [-11.251, 0.0, 4.854], [-6.75, -4.501, 4.854], [-6.75, 0.0, 4.854], [-2.25, 0.0, 4.854], [-6.75, 2.25, 6.324], [-11.251, -2.25, 6.324], [-6.75, -6.751, 6.324], [-6.75, -2.25, 6.324], [-2.25, -2.25, 6.324], [-4.499, 2.159, 8.032], [-8.999, -2.307, 8.04], [-4.487, -6.735, 8.037], [-4.509, -2.269, 8.002], [-9.006, 2.29, 7.976], [-8.966, 0.016, 9.607], [-4.423, -0.102, 9.754], [-13.497, -4.498, 9.726], [-4.604, -4.497, 9.738], [-8.84, -4.601, 9.739], [-2.224, -3.917, 11.0], [-11.191, -4.71, 11.05], [-2.242, 0.216, 11.267], [-6.856, -0.178, 11.282], [-6.694, -4.386, 11.301], [-6.362, 2.109, 12.51], [-6.604, -6.502, 12.874], [-1.829, -1.839, 12.932], [-11.282, -0.698, 13.177], [-8.327, -1.266, 13.21], [-12.93, -3.624, 13.656], [-9.137, -4.601, 13.737], [-7.83, 1.481, 15.139], [-4.66, -4.199, 15.17], [-3.456, 0.198, 15.185], [-5.257, 2.315, 15.234], [-9.225, 3.564, 15.317], [-5.797, -7.443, 15.37], [-3.26, -6.32, 15.412], [-7.272, -5.207, 15.43], [-11.103, -4.256, 15.433], [-8.713, -2.764, 15.47], [-9.949, -0.324, 15.481], [-2.464, -2.461, 15.468], [-6.377, -1.492, 15.568], [-7.836, -7.107, 17.268], [-2.922, -4.348, 17.282], [-5.738, 0.488, 17.265], [-9.188, -4.726, 17.284], [-9.551, 1.56, 17.292], [-4.355, -1.928, 17.289], [-13.0, -3.643, 17.299], [-7.102, 2.91, 17.284], [-10.547, -2.274, 17.305], [-5.351, -5.718, 17.315], [-1.933, -0.524, 17.312], [-6.765, -3.37, 17.337], [-8.174, -0.876, 17.379], [-6.23, -1.414, 19.121], [-8.676, -2.826, 19.127], [-7.27, -5.259, 19.14], [-5.219, 2.416, 19.111], [-7.636, 1.042, 19.116], [-10.091, -0.364, 19.145], [-3.455, -6.265, 19.114], [-11.087, -4.167, 19.098], [-8.986, 3.448, 19.103], [-2.429, -2.435, 19.13], [-4.854, -3.83, 19.115], [-5.918, -7.64, 19.11], [-3.838, -0.009, 19.106], [-8.15, -0.888, 20.948], [-10.564, -2.281, 20.943], [-9.174, -4.701, 20.951], [-7.114, 2.938, 20.962], [-9.518, 1.528, 20.952], [-2.972, -4.336, 20.967], [-5.361, -5.716, 20.96], [-13.007, -3.659, 20.962], [-1.929, -0.531, 20.942], [-4.327, -1.92, 20.963], [-6.76, -3.32, 20.963], [-7.824, -7.146, 20.955], [-5.732, 0.493, 20.961], [-10.064, -0.41, 22.799], [-3.456, -6.273, 22.812], [-11.077, -4.138, 22.802], [-9.019, 3.42, 22.802], [-2.418, -2.448, 22.8], [-4.877, -3.836, 22.818], [-7.267, -5.21, 22.811], [-5.904, -7.619, 22.797], [-3.823, -0.02, 22.833], [-6.242, -1.431, 22.793], [-8.689, -2.781, 22.807], [-5.22, 2.41, 22.803], [-7.632, 1.039, 22.8]]}, "structure_relaxed_in_r2scan": {"lattice_angstrom": [[-9.0, 4.501, 0.0], [-4.5, -9.002, 0.0], [0.633, -4.521, 41.656]], "species": ["Rh", "Rh", "Rh", "Rh", "Rh", "Rh", "Rh", "Rh", "Rh", "Rh", "Rh", "Rh", "Rh", "Rh", "Rh", "Rh", "Rh", "Rh", "Rh", "Rh", "Rh", "Rh", "Rh", "Rh", "Rh", "Te", "Se", "Se", "Se", "Se", "Cd", "Cd", "Cd", "Cd", "Cd", "Te", "Te", "Te", "Te", "Te", "Cd", "Cd", "Cd", "Cd", "Cd", "Se", "Se", "Se", "Se", "Se", "Cd", "Cd", "Cd", "Cd", "Cd", "Te", "Te", "Te", "Te", "Te", "Cd", "Cd", "Cd", "Cd", "Cd", "Se", "Se", "Se", "Se", "Se", "Cd", "Cd", "Cd", "Cd", "Cd", "Te", "Te", "Te", "Te", "Te", "Cd", "Cd", "Cd", "Cd", "Cd", "Se", "Se", "Se", "Se", "Se", "Cd", "Cd", "Cd", "Cd", "Cd", "Te", "Te", "Te", "Te", "Te", "Cd", "Cd", "Cd", "Cd", "Cd", "Se", "Se", "Se", "Se", "Se", "Cd", "Cd", "Cd", "Cd", "Cd", "Te", "Te", "Te", "Te", "Te", "Rh", "Rh", "Rh", "Rh", "Rh", "Rh", "Rh", "Rh", "Rh", "Te", "Rh", "Rh", "Rh", "Rh", "Rh", "Rh", "Rh", "Rh", "Rh", "Rh", "Rh", "Rh", "Rh", "Rh", "Rh", "Rh", "Rh", "Rh", "Rh", "Rh", "Rh", "Rh", "Rh", "Rh", "Rh", "Rh", "Rh", "Rh", "Rh", "Rh", "Rh", "Rh", "Rh", "Rh", "Rh", "Rh", "Rh", "Rh", "Rh", "Rh", "Rh", "Rh", "Rh", "Rh", "Rh", "Rh", "Rh", "Rh", "Rh", "Rh", "Rh", "Rh"], "cartesian_positions_angstrom": [[-8.802, 3.643, -17.06], [-5.668, -7.442, -17.068], [-4.618, -3.638, -17.055], [-3.248, -6.056, -17.068], [-10.864, -3.966, -17.047], [-7.062, -5.034, -17.051], [-3.591, 0.147, -17.05], [-9.82, -0.154, -17.047], [-6.041, -1.21, -17.035], [-9.494, -6.425, -17.048], [-2.197, -2.251, -17.037], [-7.382, 1.223, -17.038], [-8.415, -2.574, -17.04], [-12.748, -3.38, -15.236], [-5.17, -5.62, -15.242], [-7.557, -6.946, -15.233], [-10.366, -2.052, -15.233], [-6.895, 3.095, -15.22], [-6.52, -3.092, -15.213], [-5.546, 0.69, -15.198], [-7.862, -0.688, -15.181], [-4.106, -1.769, -15.176], [-9.302, 1.772, -15.17], [-1.704, -0.357, -15.154], [-2.71, -4.142, -15.157], [-8.96, -4.499, -15.063], [-9.732, -0.205, -13.76], [-3.687, 0.206, -13.76], [-4.717, -3.844, -13.767], [-8.699, 3.84, -13.769], [-6.694, 1.648, -12.834], [-6.793, -1.715, -12.801], [-11.483, -2.539, -12.807], [-2.227, -2.249, -12.781], [-6.487, -6.439, -12.798], [-8.956, -6.644, -11.068], [-9.045, -2.363, -11.05], [-8.964, 2.069, -10.921], [-4.512, -2.068, -10.917], [-4.487, -6.748, -10.859], [-8.989, 4.374, -9.276], [-4.513, -4.37, -9.272], [-9.005, -4.512, -9.241], [-4.464, 0.193, -9.25], [-9.038, -0.186, -9.246], [-11.255, -4.504, -7.788], [-11.279, -0.005, -7.783], [-6.751, -4.499, -7.79], [-6.75, 0.0, -7.805], [-2.222, 0.005, -7.786], [-6.75, 2.25, -6.324], [-11.251, -2.25, -6.324], [-6.75, -6.751, -6.324], [-6.75, -2.25, -6.324], [-2.25, -2.25, -6.324], [-4.5, 2.25, -4.631], [-9.0, -2.25, -4.631], [-4.5, -6.751, -4.631], [-4.5, -2.25, -4.631], [-9.0, 2.25, -4.631], [-9.0, -4.501, -2.94], [-9.0, 0.0, -2.94], [-4.5, -4.501, -2.94], [-4.5, 0.0, -2.94], [0.0, 0.0, -2.94], [-11.251, -4.501, -1.47], [-11.251, 0.0, -1.47], [-6.75, -4.501, -1.47], [-6.75, 0.0, -1.47], [-2.25, 0.0, -1.47], [-6.75, 2.25, 0.0], [-11.251, -2.25, 0.0], [-6.75, -6.751, 0.0], [-6.75, -2.25, 0.0], [-2.25, -2.25, 0.0], [-4.5, 2.25, 1.693], [-9.0, -2.25, 1.693], [-4.5, -6.751, 1.693], [-4.5, -2.25, 1.693], [-9.0, 2.25, 1.693], [-9.0, -4.501, 3.384], [-9.0, 0.0, 3.384], [-4.5, -4.501, 3.384], [-4.5, 0.0, 3.384], [0.0, 0.0, 3.384], [-11.251, -4.501, 4.854], [-11.251, 0.0, 4.854], [-6.75, -4.501, 4.854], [-6.75, 0.0, 4.854], [-2.25, 0.0, 4.854], [-6.75, 2.25, 6.324], [-11.251, -2.25, 6.324], [-6.75, -6.751, 6.324], [-6.75, -2.25, 6.324], [-2.25, -2.25, 6.324], [-4.497, 2.157, 8.028], [-8.995, -2.313, 8.048], [-4.486, -6.751, 8.034], [-4.512, -2.269, 8.002], [-9.004, 2.269, 7.978], [-8.952, 0.007, 9.632], [-4.431, -0.099, 9.751], [-13.493, -4.516, 9.722], [-4.583, -4.505, 9.725], [-8.817, -4.609, 9.743], [-2.223, -3.907, 10.993], [-11.182, -4.716, 11.026], [-2.251, 0.21, 11.254], [-6.845, -0.19, 11.313], [-6.661, -4.412, 11.3], [-6.342, 2.12, 12.497], [-6.618, -6.53, 12.892], [-1.795, -1.81, 12.943], [-11.295, -0.659, 13.192], [-8.38, -1.237, 13.229], [-12.94, -3.628, 13.688], [-9.13, -4.573, 13.736], [-7.814, 1.46, 15.151], [-4.648, -4.183, 15.181], [-3.514, 0.199, 15.243], [-5.249, 2.362, 15.216], [-9.196, 3.538, 15.339], [-5.82, -7.473, 15.392], [-3.28, -6.31, 15.411], [-7.276, -5.213, 15.417], [-11.087, -4.225, 15.454], [-8.722, -2.765, 15.477], [-9.954, -0.311, 15.471], [-2.447, -2.484, 15.449], [-6.399, -1.508, 15.596], [-7.796, -7.086, 17.289], [-2.915, -4.359, 17.293], [-5.73, 0.483, 17.229], [-9.19, -4.724, 17.277], [-9.561, 1.58, 17.293], [-4.367, -1.925, 17.265], [-12.996, -3.639, 17.27], [-7.114, 2.922, 17.279], [-10.551, -2.263, 17.305], [-5.369, -5.71, 17.3], [-1.933, -0.528, 17.295], [-6.789, -3.359, 17.349], [-8.187, -0.894, 17.386], [-6.224, -1.408, 19.117], [-8.705, -2.83, 19.143], [-7.273, -5.228, 19.146], [-5.231, 2.41, 19.107], [-7.636, 1.05, 19.099], [-10.085, -0.364, 19.145], [-3.463, -6.269, 19.122], [-11.102, -4.168, 19.107], [-8.982, 3.463, 19.098], [-2.449, -2.425, 19.123], [-4.854, -3.84, 19.112], [-5.898, -7.646, 19.108], [-3.835, -0.006, 19.104], [-8.141, -0.884, 20.93], [-10.578, -2.277, 20.948], [-9.176, -4.704, 20.949], [-7.105, 2.934, 20.957], [-9.538, 1.54, 20.943], [-2.97, -4.334, 20.957], [-5.371, -5.73, 20.951], [-13.017, -3.652, 20.965], [-1.921, -0.525, 20.942], [-4.339, -1.922, 20.958], [-6.758, -3.306, 20.954], [-7.823, -7.139, 20.95], [-5.735, 0.492, 20.956], [-10.066, -0.403, 22.783], [-3.46, -6.264, 22.797], [-11.08, -4.145, 22.791], [-9.014, 3.436, 22.782], [-2.415, -2.445, 22.787], [-4.865, -3.852, 22.8], [-7.283, -5.199, 22.79], [-5.895, -7.616, 22.788], [-3.836, -0.011, 22.816], [-6.256, -1.424, 22.785], [-8.684, -2.785, 22.787], [-5.224, 2.416, 22.789], [-7.651, 1.026, 22.774]]}}, {"contact_face": "(311)", "contact_strains_percent": [5.9, -4.2], "area_angstrom2": 60.8, "formula": "Cd24Rh55Se12Te15", "electron_barrier_eV": 0.19, "hole_barrier_eV": 0.91, "interface_energy_J_per_m2": 0.76, "k_mesh": [4, 4, 1], "largest_force_eV_per_angstrom": 0.073, "relaxation_settled": true, "thickest_mixed_layer_angstrom": 0.0, "contact_atoms": 55, "contact_atoms_over_3.6_angstrom_from_the_semiconductors": 35, "structure_from_the_learned_potential": {"lattice_angstrom": [[4.5, 4.501, 0.0], [-9.0, 4.501, 0.0], [5.467, -0.4, 38.812]], "species": ["Rh", "Rh", "Rh", "Rh", "Rh", "Rh", "Rh", "Rh", "Rh", "Rh", "Rh", "Rh", "Rh", "Rh", "Rh", "Te", "Te", "Te", "Cd", "Cd", "Cd", "Se", "Se", "Se", "Cd", "Cd", "Cd", "Te", "Te", "Te", "Cd", "Cd", "Cd", "Se", "Se", "Se", "Cd", "Cd", "Cd", "Te", "Te", "Te", "Cd", "Cd", "Cd", "Se", "Se", "Se", "Cd", "Cd", "Cd", "Te", "Te", "Te", "Cd", "Cd", "Cd", "Se", "Se", "Se", "Cd", "Cd", "Cd", "Te", "Te", "Te", "Rh", "Rh", "Rh", "Rh", "Rh", "Rh", "Rh", "Rh", "Rh", "Rh", "Rh", "Rh", "Rh", "Rh", "Rh", "Rh", "Rh", "Rh", "Rh", "Rh", "Rh", "Rh", "Rh", "Rh", "Rh", "Rh", "Rh", "Rh", "Rh", "Rh", "Rh", "Rh", "Rh", "Rh", "Rh", "Rh", "Rh", "Rh", "Rh", "Rh"], "cartesian_positions_angstrom": [[-6.208, 4.091, -14.36], [1.89, 4.07, -14.325], [-3.513, 4.086, -14.333], [-0.812, 4.104, -14.309], [-4.406, 8.575, -14.31], [-2.362, 2.035, -13.313], [-0.566, 6.51, -13.23], [-5.923, 6.502, -13.214], [0.323, 2.075, -13.173], [-3.307, 6.487, -13.146], [-4.765, 4.421, -12.065], [-7.472, 4.528, -12.036], [3.378, 4.481, -11.997], [0.658, 4.558, -11.961], [-2.047, 4.382, -11.964], [-1.825, 6.95, -10.972], [1.932, 2.466, -10.933], [-2.335, 1.977, -10.749], [-4.418, 8.926, -9.508], [-4.396, 4.63, -9.428], [-0.149, 4.465, -9.377], [-6.734, 4.503, -7.845], [2.252, 4.485, -7.818], [-2.274, 4.512, -7.78], [-2.25, 6.751, -6.324], [-6.75, 6.751, -6.324], [-2.25, 2.25, -6.324], [0.0, 6.751, -4.631], [-4.5, 6.751, -4.631], [0.0, 2.25, -4.631], [-4.5, 4.501, -2.94], [0.0, 0.0, -2.94], [0.0, 4.501, -2.94], [-6.75, 4.501, -1.47], [2.25, 4.501, -1.47], [-2.25, 4.501, -1.47], [-2.25, 6.751, 0.0], [-6.75, 6.751, 0.0], [-2.25, 2.25, 0.0], [0.0, 6.751, 1.693], [-4.5, 6.751, 1.693], [0.0, 2.25, 1.693], [-4.5, 4.501, 3.384], [0.0, 0.0, 3.384], [0.0, 4.501, 3.384], [-6.75, 4.501, 4.854], [2.25, 4.501, 4.854], [-2.25, 4.501, 4.854], [-2.25, 6.751, 6.324], [-6.75, 6.751, 6.324], [-2.25, 2.25, 6.324], [0.0, 6.704, 8.017], [-4.499, 6.745, 8.031], [-0.001, 2.286, 8.015], [-8.959, 4.537, 9.68], [-4.5, 4.453, 9.678], [0.008, 4.49, 9.771], [2.295, 4.544, 11.188], [-6.728, 4.468, 11.18], [-2.285, 4.476, 11.24], [-6.314, 6.782, 12.687], [-2.707, 6.667, 12.774], [-2.327, 2.292, 12.847], [0.153, 0.314, 14.013], [0.351, 4.187, 14.224], [-4.857, 4.184, 14.268], [-4.597, 6.814, 14.964], [1.675, 2.132, 15.262], [-3.715, 2.106, 15.296], [-1.074, 2.204, 15.311], [-1.911, 6.734, 15.374], [-3.401, 4.694, 16.411], [-6.136, 4.636, 16.512], [1.984, 4.591, 16.482], [-0.771, 4.661, 16.508], [-8.83, 4.595, 16.561], [-5.838, 7.052, 17.522], [-3.163, 7.079, 17.607], [-2.286, 2.598, 17.594], [0.435, 2.586, 17.608], [-4.964, 2.574, 17.642], [-7.424, 5.019, 18.794], [-4.697, 5.02, 18.735], [3.364, 5.023, 18.764], [-2.022, 5.012, 18.792], [0.684, 5.007, 18.754], [-1.763, 7.442, 19.901], [-3.556, 2.952, 19.899], [-4.453, 7.453, 19.881], [-0.857, 2.933, 19.884], [1.861, 2.948, 19.863], [-0.612, 5.379, 21.048], [2.092, 5.379, 21.038], [-3.312, 5.386, 21.048], [0.27, 0.873, 21.068], [-5.992, 5.388, 21.012], [0.555, 3.322, 22.183], [3.24, 3.313, 22.193], [-2.162, 3.314, 22.191], [-3.07, 7.812, 22.216], [-4.863, 3.326, 22.2], [-7.302, 5.738, 23.291], [-4.584, 5.742, 23.307], [-1.024, 1.252, 23.346], [-1.912, 5.748, 23.346], [0.799, 5.751, 23.305]]}, "structure_relaxed_in_r2scan": {"lattice_angstrom": [[4.5, 4.501, 0.0], [-9.0, 4.501, 0.0], [5.48, -0.335, 38.805]], "species": ["Rh", "Rh", "Rh", "Rh", "Rh", "Rh", "Rh", "Rh", "Rh", "Rh", "Rh", "Rh", "Rh", "Rh", "Rh", "Te", "Te", "Te", "Cd", "Cd", "Cd", "Se", "Se", "Se", "Cd", "Cd", "Cd", "Te", "Te", "Te", "Cd", "Cd", "Cd", "Se", "Se", "Se", "Cd", "Cd", "Cd", "Te", "Te", "Te", "Cd", "Cd", "Cd", "Se", "Se", "Se", "Cd", "Cd", "Cd", "Te", "Te", "Te", "Cd", "Cd", "Cd", "Se", "Se", "Se", "Cd", "Cd", "Cd", "Te", "Te", "Te", "Rh", "Rh", "Rh", "Rh", "Rh", "Rh", "Rh", "Rh", "Rh", "Rh", "Rh", "Rh", "Rh", "Rh", "Rh", "Rh", "Rh", "Rh", "Rh", "Rh", "Rh", "Rh", "Rh", "Rh", "Rh", "Rh", "Rh", "Rh", "Rh", "Rh", "Rh", "Rh", "Rh", "Rh", "Rh", "Rh", "Rh", "Rh", "Rh", "Rh"], "cartesian_positions_angstrom": [[-6.232, 4.062, -14.324], [1.878, 4.057, -14.32], [-3.536, 4.068, -14.314], [-0.832, 4.075, -14.311], [-4.42, 8.582, -14.301], [-2.343, 2.039, -13.303], [-0.547, 6.504, -13.247], [-5.904, 6.498, -13.224], [0.349, 2.074, -13.214], [-3.288, 6.502, -13.193], [-4.766, 4.434, -12.042], [-7.482, 4.528, -12.016], [3.374, 4.499, -11.991], [0.666, 4.589, -11.949], [-2.054, 4.408, -12.005], [-1.824, 6.954, -11.008], [1.92, 2.474, -10.984], [-2.34, 1.995, -10.751], [-4.428, 8.939, -9.511], [-4.417, 4.676, -9.418], [-0.119, 4.488, -9.369], [-6.74, 4.506, -7.827], [2.263, 4.478, -7.787], [-2.265, 4.512, -7.776], [-2.25, 6.751, -6.324], [-6.75, 6.751, -6.324], [-2.25, 2.25, -6.324], [0.0, 6.751, -4.631], [-4.5, 6.751, -4.631], [0.0, 2.25, -4.631], [-4.5, 4.501, -2.94], [0.0, 0.0, -2.94], [0.0, 4.501, -2.94], [-6.75, 4.501, -1.47], [2.25, 4.501, -1.47], [-2.25, 4.501, -1.47], [-2.25, 6.751, 0.0], [-6.75, 6.751, 0.0], [-2.25, 2.25, 0.0], [0.0, 6.751, 1.693], [-4.5, 6.751, 1.693], [0.0, 2.25, 1.693], [-4.5, 4.501, 3.384], [0.0, 0.0, 3.384], [0.0, 4.501, 3.384], [-6.75, 4.501, 4.854], [2.25, 4.501, 4.854], [-2.25, 4.501, 4.854], [-2.25, 6.751, 6.324], [-6.75, 6.751, 6.324], [-2.25, 2.25, 6.324], [0.002, 6.7, 8.012], [-4.497, 6.737, 8.028], [-0.002, 2.274, 8.008], [-8.956, 4.529, 9.686], [-4.504, 4.446, 9.685], [0.009, 4.481, 9.766], [2.294, 4.526, 11.166], [-6.726, 4.456, 11.168], [-2.279, 4.456, 11.226], [-6.31, 6.768, 12.706], [-2.723, 6.638, 12.774], [-2.318, 2.268, 12.848], [0.147, 0.303, 14.014], [0.366, 4.174, 14.266], [-4.85, 4.164, 14.298], [-4.58, 6.783, 14.98], [1.651, 2.096, 15.265], [-3.703, 2.091, 15.295], [-1.075, 2.184, 15.31], [-1.9, 6.706, 15.364], [-3.41, 4.656, 16.464], [-6.141, 4.637, 16.516], [1.969, 4.563, 16.487], [-0.786, 4.654, 16.513], [-8.844, 4.579, 16.556], [-5.838, 7.065, 17.536], [-3.152, 7.078, 17.598], [-2.271, 2.568, 17.592], [0.437, 2.587, 17.605], [-4.947, 2.584, 17.609], [-7.428, 5.02, 18.779], [-4.726, 5.029, 18.763], [3.367, 5.028, 18.764], [-2.029, 5.018, 18.791], [0.67, 5.016, 18.771], [-1.753, 7.456, 19.899], [-3.557, 2.961, 19.904], [-4.448, 7.458, 19.9], [-0.864, 2.95, 19.897], [1.856, 2.958, 19.889], [-0.602, 5.4, 21.044], [2.098, 5.404, 21.029], [-3.299, 5.404, 21.049], [0.293, 0.904, 21.052], [-5.997, 5.396, 21.019], [0.551, 3.347, 22.181], [3.244, 3.344, 22.167], [-2.156, 3.34, 22.182], [-3.062, 7.844, 22.192], [-4.85, 3.345, 22.182], [-7.279, 5.78, 23.291], [-4.572, 5.776, 23.298], [-0.981, 1.285, 23.304], [-1.876, 5.783, 23.316], [0.822, 5.792, 23.299]]}}], "notes_on_the_results": {"notes": ["in cells 1, 2, 3 and 4 the two interfaces together are rich in the semiconductor's anions, as the search could choose among a face's endings and add atoms; a real contact with fewer to draw on could have another barrier", "at electron barriers under 0.14 eV the Fermi level is inside r²SCAN's own conduction band, whose electrons may hold the barrier up", "the search could add or remove atoms at the chemical potentials given, as if from a reservoir, and the interface energy includes what that gained; had the two crystals been their only source, with pure elements left over or the alloy's proportions shifted, the same cells would give 1.03 J/m², or less if those elements reacted in turn", "along (001) this ordered alloy is a stack of pure planes, and the search tried only three of each face's four endings, so which parent compound's layer meets the contact, and a surplus of up to a plane, may come from that limit or from only a slight preference"]}, "run_times": ["structure search with the learned potential PET-MAD, 6 runs (72 to 199 atoms): 323 to 1,229 s each on 16 vCPUs (AMD EPYC, Intel Xeon).", "r²SCAN relaxation in our DFT code, 2 runs (173 to 182 atoms): 221 to 653 s each on 60 vCPUs (AMD EPYC).", "r²SCAN single point in our DFT code (173 atoms): 1,069 s on 60 vCPUs (AMD EPYC).", "r²SCAN relaxation in our DFT code, 2 runs (106 to 148 atoms): 135 to 295 s each on 16 vCPUs (AMD EPYC).", "r²SCAN single point in our DFT code, 2 runs (148 to 182 atoms): 483 to 626 s each on 60 vCPUs (AMD EPYC).", "r²SCAN single point in our DFT code (106 atoms): 208 s on 16 vCPUs (AMD EPYC)."]}